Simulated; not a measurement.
{"formula": "Hf4InC2Se", "space_group": "P-6m2", "property": "Bader charges", "method": {"name": "r²SCAN, with Bader's analysis of the density", "program": "our DFT code", "known_error": "In our tests on over 100 crystals, our DFT code's and VASP's mean charges of an element differed by 0.01 e in the median, and by about 0.3 e at most, in perchlorates, where our DFT code's match a calculation with all the electrons."}, "notes": ["Sites are numbered by element in the order of the structure's list, and are given only where an element's atoms differ by 0.05 e or more.", "A Bader charge is not an oxidation state: in a salt it's usually smaller, and in an alloy it also counts how the atoms share the space.", "Our own script averages the atoms' charges, and gives any maximum of the density on a bond between two like atoms of a non-metal or metalloid to those atoms.", "Electrons between the atoms, as in an electride, count as an atom's unless the density has a maximum there.", "The values leave out spin–orbit coupling."], "structure": {"cell": {"a": 3.373, "c": 13.586}, "sites": [["Hf", "2g", 0, 0, 0.3571], ["Hf", "2h", "1/3", "2/3", 0.1806], ["In", "1a", 0, 0, 0], ["C", "2i", "2/3", "1/3", 0.2689], ["Se", "1d", "1/3", "2/3", 0.5]], "relaxed_in": "r²SCAN", "starting_structure": "a calculated one from the Open Quantum Materials Database"}, "values": {"mean_charges_e": {"Hf": 1.71, "In": -0.94, "C": -2.3, "Se": -1.31}, "charges_of_unlike_sites_e": {"Hf1": 1.81, "Hf2": 1.62}, "mean_basin_volumes_Å3": {"Hf": 13.5, "In": 28.3, "C": 14.5, "Se": 22.6}}, "ground_state": {"method": "r²SCAN", "program": "our DFT code", "energy_above_hull_meV_per_atom": 4, "magnetic_order": "none"}, "run_times": {"this_property": ["Our DFT code, r²SCAN single point with Bader charges (8 atoms, 900 k-points): 34 s on 4 vCPUs (AMD EPYC)."]}}